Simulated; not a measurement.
{"formula": "Mg6SeS5", "space_group": "C2/m", "property": "point defect", "of": {"defect": "interstitial Mg"}, "method": {"name": "HSE06 supercell at one k-point, with the atoms held where r²SCAN left them after a search in PBEsol, and corrected for its size", "program": "VASP 6.6.1, with our DFT code for the band gap and the permittivities, and pydefect 0.10.1 for the correction", "known_error": "This sort of defect wasn't checked systematically, but donors' levels deeper than 0.1 eV were 0.3 eV from measured ones on average, and anion vacancies' 0.5 eV."}, "notes": ["Only its likeliest places were calculated, so a lower one may have been missed. Only the nearest neighbours are listed, so longer bonds may be left out.", "The remaining notes are on the crystal's structure and ground state.", "The gap in r²SCAN is typically 20 to 30% too narrow, by our tests."], "caution": "Some of these results are doubtful; see the notes after them.", "values": {"host_band_gap_eV": 3.54, "stable_charges": [2, 1, 0], "further_charges_may_be_stable": true, "transition_levels": [{"charges": "+2/+1", "above_valence_band_eV": 2.91, "below_conduction_band_eV": 0.63}, {"charges": "+1/0", "above_valence_band_eV": null, "below_conduction_band_eV": null}]}, "structure": {"cell": {"a": 6.43, "b": 11.138, "c": 6.428, "beta": 109.47}, "sites": [["Mg", "4i", 0.2568, 0, 0.7463], ["Mg", "8j", 0.245, 0.3293, 0.7475], ["Se", "2a", 0, 0, 0], ["S", "2d", 0, 0.5, 0.5], ["S", "4g", 0, 0.3336, 0], ["S", "4h", 0, 0.1667, 0.5]], "relaxed_in": "r²SCAN", "starting_structure": "a calculated one from the Alexandria database"}, "ground_state": {"method": "r²SCAN", "program": "our DFT code", "energy_above_hull_meV_per_atom": 9, "magnetic_order": "none"}, "notes_on_the_results": {"notes": ["Charges from +2 to −2 were calculated, in a supercell of 48 atoms whose images lie 9.8 Å apart. There, at one mean-value k-point, away from Γ, VASP relaxed 13 defect structures with PBEsol, and then, with r²SCAN, the best at each charge that the defect held. A relaxation stops, often at its first step in the second functional, once it is predicted to gain under 4 meV more in the first or 8 meV in the second, and that gain is counted. One that runs out of steps may have up to 50 meV left. The size correction (after Kumagai and Oba) uses a static permittivity of 15.3.", "VASP then ran HSE06 on three of the defect's structures and on the perfect cell, with the atoms held. Those are the states that were stable in r²SCAN or might become so, and the hybrid hasn't tested any other charge. The valence-band top is the perfect cell's highest level, moved by r²SCAN's step from its k-point to the true top, and the gap of 3.5 eV is HSE06's by our DFT code.", "As the Fermi level rises through the gap, the defect's charge goes from +2 to +1, then 0. (+2/+1) lies 2.91 eV above the valence-band top and 0.63 eV below the conduction-band bottom. (+1/0) isn't settled: at a charge of 0, a further electron may well be held like the one before it, but this method can't show by how much. It isn't known whether the defect can turn negative.", "Counting from the valence-band top, the study from r²SCAN's energies, in the same gap, has (+2/+1) at 2.99 eV; (+1/0) not settled.", "At a charge of +2, it has 3 S at 2.30 Å, 1 Se at 2.40 Å and 2 Mg at 2.73 to 2.78 Å. At a charge of +1, with one unpaired electron and 55% of the atoms' spin on two Mg, it has 3 S at 2.34 Å, 1 Mg at 2.59 Å and 1 Se at 2.64 Å, and one Mg atom has moved 0.9 Å away from it.", "These further numbers aren't settled. By HSE06's own states, at +2, +1 and 0, (+1/0) lies 0.07 eV inside the conduction band.", "HSE06 often makes so wide a gap too narrow, by a few tenths of an eV or, in the widest, by over 2 eV, so levels may lie further from one edge or both than is given, and one just inside the true gap may be missed."]}, "run_times": {"this_property": ["Our DFT code, r²SCAN single point (12 atoms, 36 k-points): 8 s on 4 vCPUs (AMD EPYC).", "Our DFT code, HSE06 single point with band energies (12 atoms, 3×3×3 k-mesh, bands at 3 k-points): 40 s on 16 vCPUs (AMD EPYC).", "Our DFT code, r²SCAN single point with band energies (12 atoms, 100 k-points, bands at 4 k-points): 9 s on 4 vCPUs (AMD EPYC).", "Our DFT code, r²SCAN DFPT Γ-point phonons, permittivity and Born charges with their ground state (12 atoms, 36 k-points, further k-points of its own for the field's response): 37 s on 16 vCPUs (AMD EPYC).", "pydefect, finite-size charge corrections, 16 runs: 1 to 3 s each on 4 vCPUs, summing to 33 s.", "Its runs, timed or not, include those on the perfect crystal, and the semilocal search for the defect's structures."]}}